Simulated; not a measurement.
{"formula": "TlMgSbS3", "space_group": "P2_1/m", "property": "effective masses", "method": {"name": "r²SCAN+rVV10 without spin–orbit coupling or phonons, as the bare bands' conductivity masses, averaged over each edge's carriers at 300 K", "program": "The DFT code and BoltzTraP2 26.3.1", "known_error": "In our tests against HSE06 with spin–orbit coupling, r²SCAN's mean masses were 8% off for the electrons of 12 semiconductors and 13% off for the holes of nine, which were mostly too light."}, "notes": ["A carrier's mass is the harmonic mean over directions.", "The distance to the next band is the least at one k-point, among the states within 0.1 eV of the edge.", "Spin–orbit coupling on its heavy atoms can change the masses markedly.", "Coordinates of k are in the reciprocal axes of the conventional cell.", "The remaining notes are on the crystal's structure and ground state.", "The gap in r²SCAN+rVV10 is typically 20 to 30% too narrow, by our tests."], "caution": "The crystal's structure or ground state is in some doubt; see the notes after the results.", "values": {"electron_mass_mₑ": 0.5, "electron_masses_by_direction_mₑ": {"along b": 0.19, "at 2° from a": 2.2, "at 2° from the normal to the ab plane": 5.1}, "electron_density_of_states_mass_mₑ": 1.8, "effective_density_of_conduction_states_at_300_K_per_cm3": 6.1e+19, "conduction_bottom_at": "near k = (0.09, 0, −0.39)", "distance_to_the_next_conduction_band_eV": 0.24, "hole_mass_mₑ": 0.5, "hole_masses_by_direction_mₑ": {"at 10° from a": 0.35, "along b": 0.37, "at 10° from the normal to the ab plane": 2.2}, "hole_density_of_states_mass_mₑ": 0.62, "effective_density_of_valence_states_at_300_K_per_cm3": 1.2e+19, "valence_top_at": "Γ", "distance_to_the_next_valence_band_eV": 0.27}, "structure": {"cell": {"a": 8.595, "b": 3.961, "c": 9.352, "beta": 87.85}, "sites": [["Tl", "2e", 0.086, 0.25, 0.1441], ["Mg", "2e", 0.1313, 0.25, 0.5496], ["Sb", "2e", 0.5614, 0.25, 0.1781], ["S", "2e", 0.2361, 0.25, 0.7885], ["S", "2e", 0.6453, 0.25, 0.9253], ["S", "2e", 0.8408, 0.25, 0.5978]], "relaxed_in": "r²SCAN+rVV10", "starting_structure": "a calculated one from the Alexandria database"}, "ground_state": {"method": "r²SCAN+rVV10", "program": "dft", "energy_above_hull_meV_per_atom": 98, "magnetic_order": "none"}, "notes_on_the_results": {"notes": ["The remaining notes are on the crystal's structure and ground state.", "The crystal's relaxation moved far from the starting structure."]}, "run_times": {"this_property": ["r²SCAN+rVV10 single point with band energies, 6 runs (12 atoms, 36 k-points): from 9 s (bands at 56 k-points) to 30 s (bands at 320 k-points) on 16 vCPUs (Intel Xeon), summing to 1.8 min.", "r²SCAN+rVV10 single point with band energies (12 atoms, 36 k-points, bands at 1 k-point): 14 s on 4 vCPUs (Intel Xeon).", "BoltzTraP2, band interpolation and Boltzmann transport (12 atoms, 4 bands, 752 irreducible k-points): 24 s on 4 vCPUs (AMD EPYC).", "Together these used 32 vCPU-minutes."]}}